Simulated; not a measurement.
{"formula": "MnCu14Au", "space_group": "Amm2", "property": "Bader charges", "method": {"name": "r²SCAN, with Bader's analysis of the density", "program": "our DFT code", "known_error": "In our tests on over 100 crystals, our DFT code's and VASP's mean charges of an element differed by 0.01 e in the median, and by about 0.3 e at most, in perchlorates, where our DFT code's match a calculation with all the electrons."}, "notes": ["Sites are numbered by element in the order of the structure's list, and are given only where an element's atoms differ by 0.05 e or more.", "A Bader charge is not an oxidation state: in a salt it's usually smaller, and in an alloy it also counts how the atoms share the space.", "Our own script averages the atoms' charges, and gives any maximum of the density on a bond between two like atoms of a non-metal or metalloid to those atoms.", "Electrons between the atoms, as in an electride, count as an atom's unless the density has a maximum there.", "The values leave out spin–orbit coupling.", "The remaining notes are on the crystal's structure and ground state.", "r²SCAN can give a metal moments that are too large, or that the real one lacks, and can choose the wrong order."], "values": {"mean_charges_e": {"Mn": 0.77, "Cu": 0.0, "Au": -0.75}, "charges_of_unlike_sites_e": {"Cu1": 0.0, "Cu2": -0.02, "Cu3": -0.05, "Cu4": 0.06, "Cu5": -0.01, "Cu6": 0.0, "Cu7": 0.0}, "mean_basin_volumes_Å3": {"Mn": 10.8, "Cu": 11.8, "Au": 17.9}}, "structure": {"cell": {"a": 8.407, "b": 5.19, "c": 8.889}, "sites": [["Mn", "2a", 0, 0, 0], ["Cu", "2b", 0.5, 0, 0.1608], ["Cu", "2b", 0.5, 0, 0.661], ["Cu", "4c", 0.2543, 0, 0.8278], ["Cu", "4c", 0.2555, 0, 0.3256], ["Cu", "4d", 0, 0.2487, 0.7492], ["Cu", "4e", 0.5, 0.2497, 0.9092], ["Cu", "8f", 0.2603, 0.2471, 0.08], ["Au", "2a", 0, 0, 0.4998]], "relaxed_in": "r²SCAN", "starting_structure": "a calculated one from the Alexandria database"}, "ground_state": {"method": "r²SCAN", "program": "our DFT code", "energy_above_hull_meV_per_atom": 51, "magnetic_order": "antiferromagnetic"}, "run_times": {"this_property": ["Our DFT code, r²SCAN single point with Bader charges (32 atoms, 384 k-points, spin-polarised): 22 min on 16 vCPUs (Intel Xeon)."]}}